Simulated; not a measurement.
{"formula": "CoW2Cl10", "space_group": "Cc", "property": "band gap", "method": {"name": "HSE06, without phonons or spin–orbit coupling", "program": "dft", "known_error": "In our tests on 44 magnetic insulators of 3d metals, HSE06 missed the measured gap, mostly an edge of absorption, by 0.7 eV on average, and was usually too wide."}, "notes": ["Those differ slightly, which adds to the error of any difference between the runs, and can by itself fail a check.", "The least direct gap is taken within one spin.", "HSE06's band edges were sought on its k-mesh, at points where the ground state's bands lie at or near their edges, and where its own levels pointed to a narrower gap. So a place that symmetry doesn't fix is usually taken from those bands, and is only rough.", "HSE06 can hold up moments and open a false gap in a compound that is really a metal, as many with one d electron or a mixed valence are.", "Spin–orbit coupling, which is left out, may change this gap.", "An atomic sphere holds only a third to three quarters of a 4d or 5d ion's spin.", "Coordinates of k are in the reciprocal axes of the conventional cell.", "The remaining notes are on the crystal's structure and ground state.", "The magnetic orders were compared without spin–orbit coupling, which is strong on W, and can change which is lowest.", "r²SCAN+U+rVV10 can choose the wrong magnetic order, or give one to a crystal that really has none.", "With a U, an order of the d orbitals can distort a crystal far more than it really does."], "caution": "The crystal's structure or ground state is in some doubt; see the notes after the results.", "values": {"band_gap_eV": 0.39, "gap_type": "indirect", "valence_top_at": "near k = (0.54, 0.04, −0.07)", "conduction_bottom_at": "Γ", "least_direct_gap_eV": 0.46, "least_direct_gap_at": "Γ", "band_gap_with_spin_orbit_eV": null, "sizes_of_the_largest_moments_within_atomic_spheres_μB": {"Co": 2.63, "W": 1.76}}, "structure": {"cell": {"a": 6.169, "b": 17.815, "c": 11.764, "beta": 101.45}, "sites": [["Co", "4a", 0, 0.0404, 0], ["W", "4a", 0.0034, 0.2452, 0.0012], ["W", "4a", 0.0045, 0.4516, 0.0019], ["Cl", "4a", 0.1123, 0.1524, 0.8833], ["Cl", "4a", 0.1165, 0.3452, 0.8838], ["Cl", "4a", 0.1359, 0.0466, 0.3784], ["Cl", "4a", 0.1365, 0.4533, 0.3837], ["Cl", "4a", 0.1605, 0.2486, 0.388], ["Cl", "4a", 0.3468, 0.2506, 0.1142], ["Cl", "4a", 0.3669, 0.045, 0.1197], ["Cl", "4a", 0.3739, 0.4533, 0.1253], ["Cl", "4a", 0.3921, 0.1549, 0.6192], ["Cl", "4a", 0.3931, 0.3473, 0.619]], "relaxed_in": "r²SCAN+U+rVV10 (U = 2.3 eV on Co and 3 eV on W)", "starting_structure": "a calculated one from the Materials Project"}, "ground_state": {"method": "r²SCAN+U+rVV10", "program": "dft", "energy_above_hull_meV_per_atom": 18, "band_gap_eV": 0.54, "band_gap_with_spin_orbit_eV": 0.48, "magnetic_order": "ferrimagnetic", "kind_of_order_is_decided_in_this_method": false}, "notes_on_the_results": {"notes": ["Both edges belong to the majority spin.", "HSE06 was started in more than one way, since it can stay in whichever state of an open shell it begins with.", "The run that is given began from the ground state's own filling of the orbitals, with a U on the d or f orbitals in its semilocal first stage alone.", "It ends 1.4 meV per atom below the state that HSE06 reaches from r²SCAN+U+rVV10's moments alone, on the same structure, though in another build of the DFT code.", "HSE06 with spin–orbit coupling isn't set up here for magnets. The change that the coupling makes in r²SCAN+U+rVV10 would leave a gap of 0.33 eV, but what it does to this partly filled shell there needn't hold in HSE06.", "The remaining notes are on the crystal's structure and ground state.", "The crystal's relaxation moved far from the starting structure.", "The crystal's structure is within 0.1 Å of space group C2/c.", "The crystal's relaxation began in space group C2/c with 26 atoms in the primitive cell, and didn't keep that symmetry.", "The magnetic order is undecided, since the lowest states are too close to rank with confidence.", "The gap in r²SCAN+U+rVV10 may be too narrow, but a U on Mo or W can also open a gap in a crystal that is really a metal."]}, "run_times": {"this_property": ["HSE06 single point with band energies (26 atoms, 20 k-points, bands at 9 k-points, spin-polarised): 3.7 min on 32 vCPUs (AMD EPYC).", "PBEsol+U single point, 6 runs (26 atoms, 5 k-points, spin-polarised): 25 to 44 s each on 4 vCPUs (AMD EPYC), summing to 3.0 min.", "PBEsol+U search for the lowest filling of the orbitals (26 atoms, 5 k-points, spin-polarised, light settings): 3.6 min on 4 vCPUs (AMD EPYC).", "HSE06 single point with band energies, 2 runs (26 atoms, 20 k-points, bands at 9 k-points, spin-polarised): 17 to 25 min each on 32 vCPUs.", "Together these used 25 vCPU-hours."]}}